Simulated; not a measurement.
{"formula": "Ba2CuTeO6", "space_group": "C2/m", "property": "relaxed structure and ground state", "method": {"name": "revPBE", "program": "dft", "in_general": "The crystal is relaxed with density functional theory in a plane-wave PAW code, using revPBE, a GGA functional, with spin. DFT starts from a learned potential's guess (PET-MAD or PET-OMat) where that lies near the starting structure, and from the starting structure too where the guess goes far. A few collinear magnetic orders are tried wherever a moment survives, and the relaxation keeps the starting symmetry unless such an order lowers it. All this is at 0 K, for perfectly ordered crystals, without zero-point energy, spin–orbit coupling, a Hubbard U or long-range dispersion forces."}, "values": {"volume_Å3_per_atom": 15.8, "density_g_per_cm3": 5.9, "formation_energy_eV_per_atom": -1.609, "band_gap_eV": 0.76, "least_direct_gap_eV": 0.85, "magnetic_order": "antiferromagnetic", "net_spin_moment_μB_per_formula_unit": 0.0, "largest_atomic_spin_moment_μB": 0.54}, "structure": {"cell": {"a": 11.056, "b": 5.75, "c": 10.281, "beta": 104.75}, "sites": [["Ba", "4i", 0.1362, 0, 0.398], ["Ba", "4i", 0.2773, 0, 0.855], ["Cu", "4i", 0.4226, 0, 0.2127], ["Te", "2a", 0, 0, 0], ["Te", "2d", 0, 0.5, 0.5], ["O", "4i", 0.1452, 0, 0.1518], ["O", "4i", 0.3585, 0, 0.5846], ["O", "8j", 0.0898, 0.247, 0.9216], ["O", "8j", 0.0835, 0.2691, 0.6351]], "relaxed_in": "revPBE", "starting_structure": "a calculated one from the Open Quantum Materials Database", "before_relaxation": {"space_group": "C2/m", "cell": {"a": 10.242, "b": 5.714, "c": 10.159, "beta": 108.12}, "sites": [["Ba", "4i", 0.1287, 0, 0.3735], ["Ba", "4i", 0.2848, 0, 0.8555], ["Cu", "4i", 0.4066, 0, 0.2169], ["Te", "2a", 0, 0, 0], ["Te", "2d", 0, 0.5, 0.5], ["O", "4i", 0.1859, 0, 0.1251], ["O", "4i", 0.3626, 0, 0.5949], ["O", "8j", 0.0502, 0.2431, 0.8876], ["O", "8j", 0.1046, 0.2678, 0.6326]]}}, "notes_on_the_results": {"notes": ["Relaxed Ba₂CuTeO₆: space group C2/m, 20 atoms in the primitive cell, 15.80 Å³ per atom, 5.90 g/cm³", "Neighbours: Ba1 has 8 O at 2.56 to 3.07 Å [2 more O at 3.47 Å]. Ba2 has 9 O at 2.74 to 3.13 Å [3 more O at 3.65 to 3.70 Å]. Cu has 5 O (2 at 1.99, 2 at 2.07 and 1 at 2.76 Å) [CuO₄ square, angles 80 to 94°; 1 more O at 2.97 Å]. Te1 and Te2 have 6 O at 1.93 to 2.01 Å [TeO₆ octahedron, angles 85 to 95°]. O1 has 1 Te at 1.93 Å and 3 Ba (1 at 2.56 and 2 at 3.01 Å). O2 has 1 Te at 1.97 Å, 4 Ba (1 at 2.71, 2 at 2.88 and 1 at 3.13 Å) and 1 Cu at 2.76 Å. O3 has 1 Cu at 1.99 Å, 1 Te at 2.01 Å (Cu–O–Te 147°) and 2 Ba at 2.74 and 2.80 Å. O4 has 1 Te at 1.97 Å, 1 Cu at 2.07 Å (Te–O–Cu 90°) and 3 Ba (1 at 2.83, 1 at 3.07 and 1 at 3.10 Å). The shortest Cu–Te distance is 2.86 Å and Ba–Cu 3.56 Å.", "DFT ends in this structure both from the starting structure and from a learned potential's guess.", "Formation energy: −1.609 eV per atom, from bcc Ba (space group Im-3m), fcc Cu (space group Fm-3m), trigonal Te (space group P3_121) and O₂ molecules.", "Magnetism: antiferromagnetic, with no net moment. Spins are parallel out to 5.09 Å, and opposed in all of the Cu–Cu pairs at 5.72 Å and in all at 5.75 Å. The spins form (1 1 −1) layers 2.0 to 2.8 Å apart, two up and two down. The moments within atomic spheres, whose radii are about 0.4 of each atom's shortest bond and so grow with it, are Cu ±0.54, O3 ±0.07, O4 ±0.09 μB.", "This is the lowest state found from 18 collinear starts. On the structure relaxed from parallel spins, rougher runs with fewer k-points give the states these energies in meV per Cu, by the share of Cu–Cu pairs that are opposed: this order (none at 5.09 Å, all at 5.72 Å, all at 5.75 Å and half at 5.78 Å), −21; all at 5.09 Å, all at 5.72 Å, all at 5.75 Å and half at 5.78 Å, −20; all at 5.09 Å, none at 5.72 Å, all at 5.75 Å and half at 5.78 Å, −13.3; none at 5.09 Å, none at 5.72 Å, all at 5.75 Å and half at 5.78 Å, −12.4; parallel, 0. With the full k-points, and relaxed only where that promised a gain, this state lies 21 meV per Cu below parallel spins. Relaxing this order promised next to no gain, so its structure is the one to which the parallel start relaxed. The list leaves out further states, from −9.8 up.", "Band gap (revPBE): 0.76 eV, indirect. The least direct gap is 0.85 eV. That is in the zone of the magnetic cell, which is twice as large as the crystal's primitive cell and folds its bands."]}, "run_times": {"this_calculation": ["revPBE single point, 12 runs (20 atoms): from 8 s (48 k-points, light settings) to 38 s (64 k-points, spin-polarised, light settings) on 4 vCPUs (AMD EPYC), summing to 4.1 min.", "revPBE single point, 18 runs (spin-polarised): from 8 s (40 atoms, 25 k-points, light settings) to 48 s (40 atoms, 72 k-points) on 16 vCPUs, summing to 5.0 min.", "revPBE relaxation, 4 runs (20 atoms, spin-polarised): from 6 s (32 k-points, 2 steps) to 16 s (64 k-points, 9 steps) on 16 vCPUs (AMD EPYC), summing to 44 s.", "revPBE single point with band energies, 2 runs (40 atoms, 72 k-points, spin-polarised): 2.6 min (bands at 75 k-points) and 3.0 min (bands at 134 k-points) on 16 vCPUs.", "Together these used 3.3 vCPU-hours."]}}